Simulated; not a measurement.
{"formula": "Rb4Mg3H10", "space_group": "Cmce", "property": "point defect", "of": {"defect": "Sc on Mg's site", "site": ["Mg", "8f", 0, 0.1239, 0.844]}, "method": {"name": "HSE06 supercell at one k-point, with the atoms held where r²SCAN left them after a search in PBEsol, and corrected for its size", "program": "VASP 6.6.1, with our DFT code for the band gap and the permittivities, and pydefect 0.10.1 for the correction"}, "notes": ["VASP then ran HSE06 on five of the defect's structures and on the perfect cell, with the atoms held. Those are the states that were stable in r²SCAN or might become so, with any other spin that lay lowest in PBEsol but that neither of the two could hold, and the hybrid hasn't tested any other charge. The valence-band top is the perfect cell's highest level, moved by r²SCAN's step from its k-point to the true top, and the gap of 4.5 eV is HSE06's by our DFT code.", "Where Sc has a partly filled d or f shell, its levels are less sure, since its structures and spins come from semilocal functionals, and a hybrid too can misplace such a shell.", "Each charge's spin was chosen at a k-point that splits degenerate levels, and in PBEsol unless another came close there, so a higher one may be the true one. Only the nearest neighbours are listed, so longer bonds may be left out.", "The remaining notes are on the crystal's structure and ground state.", "The gap in r²SCAN is typically 20 to 30% too narrow, by our tests."], "caution": "Some of these results are doubtful; see the notes after them.", "structure": {"cell": {"a": 6.004, "b": 14.091, "c": 13.393}, "sites": [["Rb", "8f", 0, 0.04, 0.3611], ["Rb", "8f", 0, 0.243, 0.1042], ["Mg", "4a", 0, 0, 0], ["Mg", "8f", 0, 0.1239, 0.844], ["H", "8e", 0.25, 0.3856, 0.25], ["H", "8f", 0, 0.0252, 0.1447], ["H", "8f", 0, 0.2426, 0.3554], ["H", "16g", 0.2135, 0.0988, 0.9616]], "relaxed_in": "r²SCAN", "starting_structure": "a calculated one from the Materials Project"}, "values": {"host_band_gap_eV": 4.46, "stable_charges": [1, 0, -1], "transition_levels": [{"charges": "+1/0", "above_valence_band_eV": 2.92, "below_conduction_band_eV": 1.54}, {"charges": "0/-1", "above_valence_band_eV": 4.27, "below_conduction_band_eV": 0.2}]}, "ground_state": {"method": "r²SCAN", "program": "our DFT code", "energy_above_hull_meV_per_atom": 0, "magnetic_order": "none"}, "notes_on_the_results": {"notes": ["Charges from +1 to −3 were calculated, in a supercell of 102 atoms whose images lie 11.4 Å apart. There, at one mean-value k-point, away from Γ, VASP relaxed 22 defect structures with PBEsol, and then, with r²SCAN, the best at each charge that the defect held. A relaxation stops, often at its first step in the second functional, once it is predicted to gain under 4 meV more in the first or 8 meV in the second, and that gain is counted. One that runs out of steps may have up to 50 meV left. The size correction (after Kumagai and Oba) uses a static permittivity of 6.8 to 10.8 by axis. Of two sites it is on the one that is lowest at a charge of +1, by 0.35 eV in PBEsol. Its other charges were started only there, and on another site its levels may differ.", "As the Fermi level rises through the gap, the defect's charge goes from +1 to 0, then −1. (+1/0) lies 2.92 eV above the valence-band top and 1.54 eV below the conduction-band bottom. (0/−1) lies 4.27 eV above the valence-band top and 0.20 eV below the conduction-band bottom.", "Counting from the valence-band top, the study from r²SCAN's energies, in the same gap, has (+1/0) at 2.86 eV; (0/−1) at 4.19 eV.", "At a charge of +1, it has 6 H at 1.95 to 2.01 Å, where Mg had 6 H at 1.89 to 2.11 Å. At a charge of 0, with one unpaired electron and 80% of the atoms' spin on one Sc, it has 6 H at 1.98 to 2.12 Å, where Mg had 6 H at 1.89 to 2.11 Å. At a charge of −1, with two unpaired electrons and 66% of the atoms' spin on one Sc, it has 6 H at 2.00 to 2.21 Å, where Mg had 6 H at 1.89 to 2.11 Å, and one H atom has moved 0.7 Å off its site.", "In HSE06 some of the charge is in a band at a charge of −3, so that state is left out.", "HSE06 often makes so wide a gap too narrow, by a few tenths of an eV or, in the widest, by over 2 eV, so levels may lie further from one edge or both than is given, and one just inside the true gap may be missed."], "on_the_method": {"known_error": "Twenty donors' levels were 0.13 eV from measured ones on average, but the eight deeper than 0.1 eV were 0.3 off and the worst 1.2."}}, "run_times": {"this_property": ["Our DFT code, r²SCAN single point (34 atoms, 16 k-points): 17 s on 4 vCPUs (Intel Xeon).", "Our DFT code, HSE06 single point with band energies (34 atoms, 12 k-points, bands at 4 k-points): 3.0 min on 16 vCPUs (Intel Xeon).", "Our DFT code, r²SCAN single point with band energies (34 atoms, 40 k-points, bands at 4 k-points): 16 s on 16 vCPUs (Intel Xeon).", "Our DFT code, r²SCAN DFPT Γ-point phonons, permittivity and Born charges with their ground state (34 atoms, 16 k-points, further k-points of its own for the field's response): 1.7 min on 16 vCPUs (Intel Xeon).", "pydefect, finite-size charge corrections, 28 runs: 2 to 4 s each on 4 vCPUs, summing to 74 s.", "Its runs, timed or not, include those on the perfect crystal, and the semilocal search for the defect's structures."]}}